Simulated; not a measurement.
{"formula": "C2H6MnO6S", "space_group": "Fddd", "property": "magnetic ground state among collinear orders", "method": {"name": "r²SCAN+U+rVV10 (U = 1.7 eV on Mn)", "program": "dft", "known_error": "On oxides and halides with a U in our tests, it told rightly whether a magnet has a net moment or is an antiferromagnet in 158 of 184, missed measured ordered moments by 0.3 μB on average, and gave an order to 10 of 11 that really have none. Its competing phases and elements may have used any of our builds. Put on one zero, their energies agreed within 0.13 meV per atom in nine of ten, but about one magnetic run in fifty ended in another state."}, "notes": ["The moments are spins alone, and a site's is that within a sphere whose radius is about 0.4 of its atom's shortest bond.", "In our tests on oxides of divalent Mn or Ni, the gap in r²SCAN with a U was mostly too narrow, by up to 1.8 eV."], "caution": "Some of these results are doubtful; see the notes after them.", "values": {"magnetic_order": "antiferromagnetic", "kind_of_order_is_decided_in_this_method": true, "net_moment_μB_per_formula_unit": 0.0, "site_moments_μB": {"Mn": [4.28, -4.28]}, "list_of_orders": [{"order": "the ground state's order (spins opposed in all of the Mn–Mn pairs at 4.81 Å, all at 5.10 Å and all at 6.90 Å)", "energy_meV_per_magnetic_atom": -2.1}, {"order": "spins opposed in half of the Mn–Mn pairs at 4.81 Å, all at 5.10 Å and none at 6.90 Å", "energy_meV_per_magnetic_atom": -1.7}, {"order": "spins opposed in half of the Mn–Mn pairs at 4.81 Å, none at 5.10 Å and all at 6.90 Å", "energy_meV_per_magnetic_atom": -1.5}, {"order": "spins opposed in half of the Mn–Mn pairs at 4.81 Å, none at 5.10 Å and none at 6.90 Å", "energy_meV_per_magnetic_atom": -1.5}, {"order": "parallel spins", "energy_meV_per_magnetic_atom": 0}]}, "structure": {"origin_choice": 2, "cell": {"a": 12.4, "b": 13.264, "c": 13.998}, "sites": [["Mn", "16g", 0.125, 0.125, 0.3071], ["H", "32h", 0.0182, 0.3615, 0.7748], ["H", "32h", 0.0554, 0.0233, 0.5945], ["H", "32h", 0.0784, 0.2769, 0.4367], ["C", "32h", 0.0107, 0.282, 0.7939], ["O", "32h", 0.0468, 0.35, 0.1766], ["O", "32h", 0.0663, 0.0279, 0.1947], ["O", "32h", 0.106, 0.0011, 0.4084], ["S", "16f", 0.125, 0.2862, 0.125]], "relaxed_in": "r²SCAN+U+rVV10 (U = 1.7 eV on Mn)", "starting_structure": "a measured one from the Crystallography Open Database"}, "ground_state": {"method": "r²SCAN+U+rVV10", "program": "dft", "energy_above_hull_meV_per_atom": 138}, "notes_on_the_results": {"notes": ["By their coarse meshes of k-points, the list's energies can be several meV off.", "Spins are opposed in all of the Mn–Mn pairs at 4.81 Å and in all at 5.10 Å. The spins form alternating (001) layers, 1.6 to 1.9 Å apart.", "This is the lowest state found from 11 collinear starts. The list's distances and energies, per Mn, are from rougher runs with fewer k-points, on the structure relaxed from parallel spins. With the full k-points, and relaxed only where that promised a gain, this state lies 2.1 meV per Mn below parallel spins. Relaxing this order promised next to no gain, so its structure is the one to which the parallel start relaxed. The list leaves out further states, from −1.2 up."]}}